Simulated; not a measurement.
{"formula": "YAl3(BO3)4", "space_group": "R32", "property": "sound speeds, the Debye temperature, and rough estimates of the thermal conductivity", "method": {"name": "Christoffel's equation for sound, starting from the crystal as relaxed in LDA", "program": "dft", "run_in": "LDA", "by_quantity": ["Debye temperature, longitudinal speed of sound, transverse speed of sound: LDA, from the elastic constants"], "in_general": "The elastic constants, from strained cells in the ground state's own method, give the speeds and the Debye temperature. Cahill's model gives the conductivity of a glass, and Slack's formula a rough one for the crystal, with no scattering calculated and the anharmonicity guessed from Poisson's ratio. In our test on 51 measured crystals, with r²SCAN's elastic constants, Slack's was typically off by a factor of 2.6, either way. The ground state's own program gives the stresses. Our own scripts fit the elastic constants to them, and apply the published formulas."}, "values": {"longitudinal_sound_speed_of_a_polycrystal_in_km/s": 9.2, "shear_sound_speed_of_a_polycrystal_in_km/s": 4.74, "Debye_mean_of_the_sound_speeds_in_km/s": 5.22, "highest_sound_speed_in_any_direction_in_km/s": 10.57, "lowest_sound_speed_in_any_direction_in_km/s": 3.7, "acoustic_impedance_of_a_polycrystal_in_MRayl": 35.4, "Debye_temperature_from_the_elastic_constants_in_K": 755, "least_lattice_thermal_conductivity_at_300_K_by_Cahill's_model_in_W/(m_K)": 1.64, "lattice_thermal_conductivity_at_300_K_by_Slack's_formula_in_W/(m_K)": 6.9}, "structure": {"cell": {"a": 9.227, "c": 7.115}, "sites": [["Y", "3a", 0, 0, 0], ["Al", "9d", 0.4443, 0, 0], ["B", "3b", 0, 0, 0.5], ["B", "9e", 0.5567, 0, 0.5], ["O", "9e", 0.149, 0, 0.5], ["O", "9e", 0.4082, 0, 0.5], ["O", "18f", 0.0332, 0.8167, 0.1876]], "relaxed_in": "LDA", "starting_structure": "a calculated one from the Materials Project"}, "notes_on_the_results": {"notes": ["Sound, from the elastic constants by the DFT code's LDA: in a polycrystal 9.20 km/s lengthwise and 4.74 in shear, from a bulk modulus of 210 GPa, a shear modulus of 86.4 GPa and a density of 3.85 g/cm³. Its acoustic impedance is 35.4 MRayl.", "The three waves' speeds in km/s are 10.43, 5.57 and 3.70 along a; 8.43, 4.37 and 4.37 along c. Over all directions they range from 3.70 to 10.57.", "Debye temperature: 755 K, from a mean speed of 5.22 km/s, which is over the single crystal's directions and weights the slowest waves most.", "Cahill's model gives 1.64 W/(m K) at 300 K for the conductivity that its lattice would have as a glass, which is roughly the least that it could have.", "Slack's formula gives 6.9 W/(m K) at 300 K, for 20 atoms in the primitive cell and a Grüneisen parameter of 1.90, which is only guessed from Poisson's ratio, 0.32. No scattering of phonons was calculated."]}, "run_times": {"this_calculation": ["LDA relaxation in a fixed cell for the elastic constants, 4 runs (20 atoms, 100 k-points): from 16 s to 28 s (both of those: 7 steps) on 16 vCPUs, summing to 89 s.", "LDA relaxation in a fixed cell for the elastic constants (20 atoms, 100 k-points, 3 steps): 13 s on 4 vCPUs (AMD EPYC).", "Together these used 25 vCPU-minutes."]}}